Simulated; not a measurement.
{"formula": "RhH2F6", "space_group": "C2/c", "property": "relaxed structure and formation energy", "method": {"name": "r²SCAN+rVV10", "program": "dft", "known_error": "On molecular and organic crystals with hydrogen in our tests, none with a Hubbard U, it put 14 formation energies 0.1 eV per atom below their measured enthalpies, and made volumes 5% too small, on average. Its competing phases and elements may have used any of our builds. Put on one zero, their energies agreed within 0.13 meV per atom in nine of ten, but about one magnetic run in fifty ended in another state."}, "notes": ["A learned potential took the relaxation's first steps, and DFT finished it. No distortion of lower symmetry was looked for, except any that an order of spins or orbitals brings, so the crystal may be unstable against one.", "The hull is built from a list of measured and predicted phases of these elements, in the same method. Most of those were relaxed by a learned potential and then loosely by DFT, which in a few left the potential's cell as it was.", "In our tests the cohesive energies of 22 transition metals missed by 0.4 eV per atom on average, and a compound carries its elements' errors in proportion.", "The formation energy leaves out zero-point energy, which matters with so much hydrogen.", "A label such as F1 counts that element's sites, in the structure's order.", "The formation energy is relative to fcc Rh, H₂ molecules and F₂ molecules.", "Our list of phases has no other structure of this formula, so none was compared.", "Without a U, the gap in r²SCAN+rVV10 of a compound with moments on an open d shell can be several times too narrow.", "The calculation leaves out spin–orbit coupling, which is strong on Rh, and can change or remove the moments, and with them the order and any gap.", "r²SCAN+rVV10 can choose the wrong magnetic order, or give one to a crystal that really has none."], "caution": "Some of these results are doubtful; see the notes after them.", "values": {"formation_energy_eV_per_atom": -1.621, "energy_above_hull_meV_per_atom": 51, "cohesive_energy_eV_per_atom": 3.38, "band_gap_eV": 0.78, "gap_is_direct": false, "least_direct_gap_eV": 0.81, "density_g_per_cm3": 3.62, "volume_Å3_per_atom": 11.15, "magnetic_order": "ferromagnetic", "kind_of_order_is_decided_in_this_method": false, "net_moment_μB_per_formula_unit": 1.0, "dimensions_of_bonding": 1, "is_polar": false, "nearest_neighbours_Å": {"H–F": 0.94, "Rh–F": 1.83}, "neighbours": {"Rh": "6 F (2 at 1.83, 2 at 1.98 and 2 at 1.99 Å) [RhF₆ octahedron, angles 82 to 96°]", "H": "1 F at 0.94 Å, facing 1 F at 1.80 Å (F–H···F 176°)", "F1": "2 Rh at 1.98 and 1.99 Å (98° apart)", "F2": "1 Rh at 1.83 Å", "F3": "1 H at 0.94 Å"}, "shortest_distances_of_other_pairs_Å": {"Rh–Rh": 3.0}, "lowest_mixture_of_other_formulas": [{"formula": "RhF4", "space_group": "Fdd2", "share_of_atoms": 0.556, "formation_energy_eV_per_atom": -1.666, "structure_is_by_analogy": true}, {"formula": "HF", "space_group": "Cmc2_1", "share_of_atoms": 0.444, "formation_energy_eV_per_atom": -1.678, "structure_is_from": "our own calculations"}], "energy_above_that_mixture_meV_per_atom": 51}, "structure": {"cell": {"a": 9.557, "b": 8.408, "c": 5.04, "beta": 97.51}, "sites": [["Rh", "4e", 0, 0.0965, 0.25], ["H", "8f", 0.1336, 0.4762, 0.803], ["F", "8f", 0.1081, 0.081, 0.6112], ["F", "8f", 0.1178, 0.2421, 0.1254], ["F", "8f", 0.1365, 0.4354, 0.6296]], "relaxed_in": "r²SCAN+rVV10", "before_relaxation": {"source": "a calculated one from the Alexandria database", "space_group": "C2/c", "cell": {"a": 10.098, "b": 8.831, "c": 5.143, "beta": 98.35}, "sites": [["Rh", "4e", 0, 0.0933, 0.25], ["H", "8f", 0.1352, 0.4829, 0.8092], ["F", "8f", 0.1041, 0.0782, 0.6126], ["F", "8f", 0.1141, 0.2349, 0.1299], ["F", "8f", 0.1376, 0.4448, 0.6355]]}}, "notes_on_the_results": {"notes": ["The lowest orders that were compared lie within 1 meV per magnetic atom of each other, so in this method the crystal would order only below about 10 K, if at all, unless other pairs of spins couple more strongly.", "Through its 6 F, Rh shares edges with 2 Rh.", "The strongest bonds, judged by their lengths, form chains and separate HF groups, and the shortest contact between those is H–F at 1.80 Å. That joins two of one kind of part, and not parts of different kinds. Between atoms other than H it is F–F at 2.72 Å.", "The magnetic order is undecided, since the lowest states are too close to rank with confidence.", "The band gap is indirect, from a point near k = (0.59, 0, −0.45) to the zone-boundary point k = (1, 0, 0). Both edges of the gap belong to the minority spin. The least direct gap within one spin lies at the zone-boundary point k = (1, 0, 0). Here k is in the reciprocal axes of the conventional cell."]}, "run_times": {"relaxation_and_ground_state": ["The learned potential PET-MAD, first guess at the structure, which DFT may not use (18 atoms): 15 s on 4 vCPUs (Intel Xeon).", "r²SCAN+rVV10 single point, 12 runs (spin-polarised): from 4 s (18 atoms, 64 k-points, light settings) to 31 s (18 atoms, 256 k-points) on 16 vCPUs, summing to 3.3 min.", "r²SCAN+rVV10 single point (18 atoms, 64 k-points, light settings): 14 s on 4 vCPUs (Intel Xeon).", "r²SCAN+rVV10 relaxation, 4 runs (spin-polarised): from 10 s (18 atoms, 192 k-points, 2 steps) to 44 s (18 atoms, 90 k-points, 12 steps) on 16 vCPUs, summing to 1.7 min.", "r²SCAN+rVV10 single point with band energies, 2 runs (18 atoms, 192 k-points, spin-polarised): 13 s (bands at 15 k-points) and 44 s (bands at 218 k-points) on 16 vCPUs (Intel Xeon).", "Together these used 98 vCPU-minutes."]}}